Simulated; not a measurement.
{"step": "IrCp(CO)2* + O* → Ir(CO)2* + cyclo[CH(O)CHCHCHCH]*", "covered_by": "O*, 8 in the cell, or 5.0 a nm²", "abbreviations": {"Cp": "cyclopentadienyl, C5H5"}, "face": "Ir(111)", "about": "Part of a network of reactions for the thermal atomic layer deposition of Ir on itself. The slab was cut from the crystal at rev-vdW-DF2's lattice (a = 3.859 Å), and is 11.1 Å thick, with its lowest 67% of atoms held. In rev-vdW-DF2's tests of this slab with Cl, CO and an adatom, a finer k-mesh than the energies' moved an energy of adsorption by up to 0.02 eV (1.0%), a wider cell (where the site was the same) by 0.05 eV (2.3%), and more held layers by 0.06 eV (2.9%), where the percentages are of those energies' mean size.", "method": "Plane-wave PAW DFT in our DFT code. rev-vdW-DF2 made the structures and vibrations, from starts that learned potentials proposed, and r²SCAN+rVV10, optB88-vdW and RPBE are single points on those structures. optB88-vdW is close kin to rev-vdW-DF2, so their agreement shows little. RPBE has no dispersion, so it binds large fragments too weakly, to the slab and to each other. A star marks what is adsorbed. Energies are electronic, with no zero-point energy unless they say so. PET-MAD ran with D3 dispersion. The slab is Ir150, with its lowest 100 atoms held, in a cell of 1.61 nm² by 30 Å, with a dipole correction. Its k-mesh is 2×2 shifted for structures and 3×3 shifted for energies, which are extrapolated from a Gaussian smearing of 0.2 eV. Each energy had a search for lower electronic states. rev-vdW-DF2's also tested for a magnet, and the other methods have spin only where it found one. In a bond or a structure the slab's atoms are marked (s) and the layer's (l), and z is from the slab's highest atom under the layer alone. Atoms count as bonded within 1.22 times the sum of their covalent radii plus 0.1 Å, and hollows of different stacking aren't told apart. Wavenumbers are with the slab held still, so by the reduced mass the stretch of a bond to one of its atoms is too low, by up to about half where that atom is much the lighter. The layer is held still too, so the stretch of a heavy atom's bond to one of its light atoms can be several times too low. The layer's copies are spectators, and whatever the equation names is added to them. Every structure has that same count, which stay whole on the slab but are arranged anew, and its energy is taken against the layer alone, as its own search arranged it, which needn't be the lowest way. What is added can squeeze the spectators into the rest of a small cell, which can cost more than on a wide face at this coverage. Only a metal atom that is added, bare or in a complex, may bond to spectators, and not if one of its ligands is their like. Any other bond to one counts as another species, and so as another step. Whether such a layer would form, or last at a process's temperature, isn't tested here. Each reactant and product is at its lowest found, in a cell of its own with the whole layer. But IrCp(CO)2* was sought by landing the free molecule, so a lower form may lie behind a barrier. A path may pass through such a form, and the values still count from the given one.", "the_layer_alone_in_rev-vdW-DF2": {"copies_by_their_bonds": {"O to 3 Ir": 8}}, "search": "The learned potential PET-MAD began 32 scans, tried tops in 48 further arrangements of the spectators, and refined the lowest. DFT tried 2 of its lowest paths, and a lower one may exist. Moves between sites, of the spectators too, are taken to be faster than the step.", "known_errors": ["Against 15 barriers of small molecules on Ru, Rh, Ir and NiAl, derived from measurements (three are those of functionals that match molecular beams, one of them RPBE), the mean absolute error was 0.41 eV (46% of the mean size) in rev-vdW-DF2, 0.50 (55%) in r²SCAN+rVV10, 0.35 (39%) in optB88-vdW and 0.16 (18%) in RPBE. On average rev-vdW-DF2 put the 7 from the gas 0.56 eV (77%) too low, the 5 splittings on the surface 0.29 eV (31%) too low and the 3 recombinations 0.28 eV (22%) too high. In rev-vdW-DF2, 29 differences between them of over 0.2 eV (0.87 on average) were 58% off, and 86% had the right sign. So rev-vdW-DF2 missed our pass mark (0.2 eV and 25%, with differences under 50% off and 85% right in sign). RPBE met it. Trends between faces are barely tested. No measured case had a halogen, a precursor or a large ligand, or was on Mo or a silicide.", "In all 26 whole reactions that were checked against tabulated enthalpies (of metal halides, carbonyls and RuO₄), all four methods put the way from the gaseous precursor to the film too far uphill, by a mean 1.6 to 1.9 eV a molecule (47% to 57% of the mean size). Their spread doesn't show this error, and how it's shared among the steps is unknown.", "That check is of clean faces. Among spectators only two values were checked, water's binding among O on Ru and CO's barrier to burning among O on Rh (with 0.44 of a layer, against the measured 0.5), and the mean absolute error was 0.18 eV (20% of the mean size) in rev-vdW-DF2, 0.33 (37%) in r²SCAN+rVV10, 0.18 (21%) in optB88-vdW and 0.27 (30%) in RPBE. These are too few for a pass.", "A lower arrangement may exist. A fragment that is no step's reactant has seldom had such a start.", "Of 161 random states and tops on covered faces, a search twice as long from another seed found one lower by over 0.1 eV for 29 (18%), by 1.12 eV at most, and only a higher one for 25. It found one for 1 of the 2 that had none.", "In 14 random cases with no spin in the narrower cells, VASP's r²SCAN+rVV10 gave the saddles' heights over their two ends within 0.008 eV of this program's on average (1.0% of their mean size), and 0.04 eV at worst."], "outcome": "The top is a saddle that was converged on DFT's forces, with a negative curvature along its mode. DFT relaxations from its two sides gave the structures before and after it. Those could stop at 0.05 eV/Å, so either may be a shelf and no true minimum. It's the highest point of a path of several stages, not all of which DFT followed.", "top_above_the_reactants_eV": {"covered": {"rev-vdW-DF2": 1.35, "r²SCAN+rVV10": 1.51, "optB88-vdW": 1.22, "RPBE": 1.09, "range": "0.42 eV, 32% of their mean size (0.29 eV without RPBE)"}, "clean": {"rev-vdW-DF2": 1.47, "r²SCAN+rVV10": 1.61, "optB88-vdW": 1.35, "RPBE": 1.31}}, "rates": {"about": "By transition-state theory, at kT/h over the highest in free energy of the top and the two sides, with no tunnelling, diffusion or count of equivalent paths. Where two fragments meet, a constant is per site, and is to be multiplied by both coverages. The adsorbate's atoms vibrate harmonically on a rigid slab, with imaginary modes and those under 50 cm⁻¹ raised to that, which understates the entropy of what is loosely bound. They leave out the layer's own vibrations and the entropy of its arrangements. The products apart have no energy here, so no rise to them is counted.", "°C": [200, 300, 400], "forward": {"rev-vdW-DF2_zero_point_change_to_the_top_eV": 0.01, "rev-vdW-DF2_prefactor_over_the_top_at_300_°C_per_s": "4.2e+13", "log10_rate_constant_per_s": {"rev-vdW-DF2": [-0.9, 1.7, 3.5], "r²SCAN+rVV10": [-2.7, 0.2, 2.2], "optB88-vdW": [0.5, 2.8, 4.5], "RPBE": [1.9, 4.0, 5.4], "range": [4.6, 3.8, 3.2], "range_without_RPBE": [3.2, 2.6, 2.3]}}}, "in_rev-vdW-DF2": {"apart": {"IrCp(CO)2*": "Ir to 3 Ir; C to 1 Ir (×5)", "O*": "O to 3 Ir"}, "along_the_path": {"before": {"eV_against_the_top_on_the_structures_mesh": -0.66, "parting_Ir1–C8_Å": 2.14, "forming_C10–O16_Å": 1.44, "bonded": "Ir to 3 Ir; C to 1 Ir (×3); O to 2 Ir"}, "top": {"eV_against_the_top_on_the_structures_mesh": 0.0, "parting_Ir1–C8_Å": 2.49, "forming_C10–O16_Å": 1.44, "bonded": "Ir to 3 Ir; C to 1 Ir (×2); O to 2 Ir"}, "after": {"eV_against_the_top_on_the_structures_mesh": -0.15, "parting_Ir1–C8_Å": 3.3, "forming_C10–O16_Å": 1.47, "bonded": "Ir to 3 Ir; C to 1 Ir (×2); O to 2 Ir"}}, "at_the_top": {"bonds_to_the_slab_Å": {"Ir1–Ir(s)": [2.6, 2.64, 2.85], "C2–Ir(s)": [2.15], "C4–Ir(s)": [2.21], "O16–Ir(s)": [2.09, 2.31]}, "own_bonds_Å": {"C2–C4": 1.51, "C4–C6": 1.44, "Ir1–C8": 2.49, "C6–C8": 1.4, "C2–C10": 1.56, "C8–C10": 1.55, "Ir1–C12": 1.89, "C12–O13": 1.15, "Ir1–C14": 1.88, "C14–O15": 1.16, "C10–O16": 1.44}, "bader_charge_e": -0.28, "bader_charges_e": {"Ir1": 0.43, "C2": -0.11, "C4": -0.1, "C6": -0.01, "C8": -0.1, "C10": 0.47, "C12": 0.97, "O13": -1.09, "C14": 0.96, "O15": -1.08, "O16": -0.91}, "work_function_eV": {"the_layer_alone": 6.11, "with_it": 5.41}, "wavenumbers_cm-1": "139i 40 55 59 64 79 84 126 138 149 212 297 354 393 400 428 464 472 476 486 496 566 585 653 733 785 814 844 898 908 932 977 1002 1039 1060 1176 1224 1243 1254 1318 1389 1981 2024 2929 2973 3001 3078 3103", "to_the_nearest_spectators_Å": ["H5–O(l) 3.31", "C14–O(l) 3.42", "Ir1–O(l) 3.77"], "structure_Å": "Ir1 0.00 0.00 2.06; C2 4.46 0.88 2.00; H3 5.37 1.15 2.56; C4 4.14 -0.59 2.04; H5 4.94 -1.30 2.29; C6 2.88 -0.77 2.72; H7 2.53 -1.75 3.05; C8 2.25 0.45 3.02; H9 1.72 0.58 3.96; C10 3.19 1.59 2.55; H11 3.45 2.25 3.40; C12 -0.90 1.28 3.12; O13 -1.48 2.06 3.73; C14 -0.24 -1.47 3.20; O15 -0.50 -2.38 3.87; O16 2.54 2.44 1.59; Ir(s) -1.75 -1.00 0.04; Ir(s) 0.88 -1.03 -0.15; Ir(s) -0.52 1.35 -0.15; Ir(s) 4.94 1.29 -0.06; Ir(s) 3.60 -1.07 -0.04; Ir(s) 2.21 1.34 -0.16; Ir(s) 3.55 3.63 -0.11; O(l) 6.24 -4.15 1.22; O(l) 0.87 -4.05 1.25; O(l) -3.19 -1.83 1.21"}}, "notes": ["Some of the clean face's values are from a cell of another width."], "doubts": ["Some of these results are doubtful; see the notes after them."], "notes_on_the_results": {"doubts": ["IrCp(CO)2* has a ring that lies on the surface, and holds its Ir by only one carbon, so it's well on the way to splitting.", "IrCp(CO)2* on the clean face has a ring that lies on the slab, and holds its Ir by only one carbon, so it's well on the way to splitting.", "The new bond has already formed in the minimum before this top. DFT didn't follow the way there, so the barrier may be too low.", "On the clean face, the new bond has already formed in the minimum before the top. DFT didn't follow the way there, so the barrier may be too low."]}, "run_times": ["a search for a fragment's layers with the learned potential PET-MAD (179 atoms): 2,130 s on 16 vCPUs (AMD EPYC).", "anneals by molecular dynamics, and relaxations with a learned potential, and not DFT (158 atoms): 141 s on one shared H100.", "relaxations with a learned potential, and not DFT (158 atoms): 1 s on one shared H100.", "rev-vdW-DF2 relaxation of a slab in our DFT code, 4 runs (158 atoms): 162 to 243 s each on 16 vCPUs (AMD EPYC).", "a run of our DFT code that needed more memory, 3 runs (158 to 174 atoms): 214 to 432 s each on 16 vCPUs (AMD EPYC).", "rev-vdW-DF2 single point on a slab in our DFT code, with a search for lower electronic states, 3 runs (158 to 174 atoms): 683 to 1,039 s each on 32 vCPUs (AMD EPYC, Intel Xeon).", "a search for a fragment's poses with the learned potential PET-MAD (165 atoms): 2,507 s on 16 vCPUs (AMD EPYC).", "a search for a step's saddles with the learned potential PET-MAD, 2 runs (166 to 174 atoms): 5,718 to 5,813 s each on 16 vCPUs (AMD EPYC, Intel Xeon).", "a search for a fragment's poses among spectators with the learned potential PET-MAD (173 atoms): 2,283 s on 16 vCPUs (Intel Xeon).", "rev-vdW-DF2 search for a saddle and its ends in our DFT code, with the learned potential PET-MAD choosing the steps (174 atoms): 3,809 s on 16 vCPUs (AMD EPYC).", "r²SCAN+rVV10 single point on a slab in our DFT code, with a search for lower electronic states, 2 runs (158 to 174 atoms): 910 to 1,360 s each on 16 vCPUs (AMD EPYC, Intel Xeon).", "optB88-vdW single point on a slab in our DFT code, with a search for lower electronic states, 2 runs (158 to 174 atoms): 325 to 361 s each on 16 vCPUs (AMD EPYC).", "RPBE single point on a slab in our DFT code, with a search for lower electronic states, 2 runs (158 to 174 atoms): 229 to 246 s each on 16 vCPUs (AMD EPYC).", "rev-vdW-DF2 single point on a slab in our DFT code, with a search for lower electronic states (158 atoms): 134 s on 16 vCPUs (AMD EPYC).", "rev-vdW-DF2 force constants of an adsorbate by finite differences in our DFT code, 3 runs (174 atoms): 1,957 to 2,323 s each on 16 vCPUs (AMD EPYC, Intel Xeon)."]}